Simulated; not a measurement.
{"formula": "Bi2Ti2O7", "space_group": "C2/m", "property": "relaxed structure and formation energy", "method": {"name": "r²SCAN", "program": "dft", "known_error": "On oxides and halides in our tests, it missed measured formation enthalpies by 0.07 eV per atom and volumes by 1% on average. Its competing phases and elements may have used any of our builds. Put on one zero, their energies agreed within 0.13 meV per atom in nine of ten, but about one magnetic run in fifty ended in another state."}, "notes": ["The values with spin–orbit coupling rest on a further run, with no atom moved. All the others leave it out. In our tests on four compounds of Pb, formation energies lay 0.12 eV per atom below measured enthalpies on average without the coupling, and 0.03 below with it.", "The hull is built from a list of measured and predicted phases of these elements, in the same method. Most of those were relaxed by a learned potential and then loosely by DFT, which in a few left the potential's cell as it was.", "In our tests the cohesive energies of 22 transition metals missed by 0.4 eV per atom on average, and a compound carries its elements' errors in proportion.", "Without spin–orbit coupling, which lowers free atoms of Tl, Pb, Bi and Po, the cohesive energy is too high.", "A label such as O1 counts that element's sites, in the structure's order.", "The formation energy is relative to rhombohedral Bi, ω-Ti (lower in r²SCAN than its usual form) and O₂ molecules.", "With spin–orbit coupling a gap in r²SCAN is usually too narrow, so it needn't be nearer the real one than the gap without."], "values": {"formation_energy_eV_per_atom": -2.386, "energy_above_hull_meV_per_atom": 47, "cohesive_energy_eV_per_atom": 5.46, "band_gap_eV": 3.11, "gap_is_direct": false, "least_direct_gap_eV": 3.19, "density_g_per_cm3": 6.47, "volume_Å3_per_atom": 14.59, "magnetic_order": "none", "formation_energy_with_spin_orbit_eV_per_atom": -2.295, "band_gap_with_spin_orbit_eV": 2.79, "least_direct_gap_with_spin_orbit_eV": 2.79, "dimensions_of_bonding": 3, "is_polar": false, "nearest_neighbours_Å": {"Ti–O": 1.79, "Bi–O": 2.23}, "neighbours": {"Bi": "6 O (2 at 2.23, 2 at 2.31 and 2 at 2.53 Å)", "Ti": "4 O (2 at 1.79, 1 at 1.85 and 1 at 1.89 Å) [TiO₄ tetrahedron, angles 104 to 115°]", "O1": "2 Ti at 1.85 Å (180° apart)", "O2": "1 Ti at 1.89 Å and 2 Bi at 2.23 Å", "O3": "1 Ti at 1.79 Å and 2 Bi at 2.31 and 2.53 Å"}, "shortest_distances_of_other_pairs_Å": {"Bi–Bi": 3.54, "Bi–Ti": 3.67, "Ti–Ti": 3.7}, "lowest_mixture_of_other_formulas": [{"formula": "Bi4Ti3O12", "space_group": "Aea2", "share_of_atoms": 0.691, "formation_energy_eV_per_atom": -2.29, "structure_is_from": "the Materials Project"}, {"formula": "Bi2Ti4O11", "space_group": "C2/c", "share_of_atoms": 0.309, "formation_energy_eV_per_atom": -2.752, "structure_is_from": "the Materials Project"}], "energy_above_that_mixture_meV_per_atom": 47}, "measured": ["Measured on Bi2Ti2O7 (Fd-3m): band gap 2.9 eV (powder).", "Measured on Bi2Ti2O7 (pyrochlore, Fd-3m): band gap 2.8 eV (approximate).", "Measured on Bi2Ti2O7 (Fd-3m): band gap 3.0 eV."], "structure": {"cell": {"a": 7.598, "b": 8.203, "c": 5.18, "beta": 96.2}, "sites": [["Bi", "4g", 0, 0.2845, 0], ["Ti", "4i", 0.2391, 0, 0.4594], ["O", "2c", 0, 0, 0.5], ["O", "4i", 0.3922, 0, 0.7719], ["O", "8j", 0.2254, 0.3279, 0.7408]], "relaxed_in": "r²SCAN", "before_relaxation": {"source": "a calculated one from the Alexandria database", "space_group": "C2/m", "cell": {"a": 7.484, "b": 9.013, "c": 5.232, "beta": 98.41}, "sites": [["Bi", "4g", 0, 0.3, 0], ["Ti", "4i", 0.2358, 0, 0.4362], ["O", "2c", 0, 0, 0.5], ["O", "4i", 0.3952, 0, 0.7514], ["O", "8j", 0.2396, 0.3369, 0.7585]]}}, "notes_on_the_results": {"notes": ["DFT reaches this structure both by itself and after a learned potential has taken the relaxation's first steps. No distortion of lower symmetry was looked for, except any that an order of spins or orbitals brings, so the crystal may be unstable against one.", "Through its 6 O, Bi shares edges with 3 Bi, and corners with 6 Ti. Through its 4 O, Ti shares corners with 6 Bi and 1 Ti (Ti–O–Ti 180°).", "Another structure of this formula, one from the Materials Project in space group Pna2_1, lies 29 meV per atom below the crystal. That structure has a formation energy of −2.415 eV per atom and 13.0 Å³ per atom, and is listed with 44 atoms in its primitive cell. On its own mesh of k-points, that structure's gap is 2.9 eV in r²SCAN.", "No moments survive from a start with parallel spins.", "The band gap is indirect, from the zone-boundary point k = (0, 0, 0.5) to the zone-boundary point k = (0, 1, 0). The least direct gap lies at the zone-boundary point k = (0, 0, 0.5). Here k is in the reciprocal axes of the conventional cell.", "Without spin–orbit coupling, a wide gap in r²SCAN of an oxide of Bi is typically within about 10% of the measured edge of absorption."]}, "run_times": {"relaxation_and_ground_state": ["The learned potential PET-MAD, first guess at the structure, which DFT may not use (11 atoms): 11 s on 4 vCPUs (Intel Xeon).", "r²SCAN single point, 4 runs (11 atoms): from 6 s (36 k-points) to 13 s (250 k-points) on 4 vCPUs (AMD EPYC), summing to 38 s.", "r²SCAN relaxation, 3 runs (11 atoms): from 5 s (36 k-points, 2 steps) to 13 s (60 k-points, 8 steps) on 4 vCPUs (AMD EPYC), summing to 28 s.", "r²SCAN single point with band energies (11 atoms, 54 k-points, bands at 131 k-points): 6 s on 16 vCPUs (AMD EPYC).", "r²SCAN single point with band energies (11 atoms, 54 k-points, bands at 27 k-points): 7 s on 4 vCPUs (AMD EPYC).", "r²SCAN+SOC single point with band energies, 2 runs (11 atoms, 36 k-points): 7 s (bands at 11 k-points) and 10 s (with a search for the band edges over many further k-points) on 16 vCPUs (AMD EPYC).", "Together these used 12 vCPU-minutes."]}}